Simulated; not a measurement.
{"film": "amorphous Ga–Zn oxide (Ga:Zn = 1:1)", "defect": "one added H", "method": "Plane-wave PAW DFT in VASP 6.6.1, with the potentials In_d, Ga_d_GW, Zn, O and H, at 450 eV, in a periodic amorphous cell of about 72 metal atoms, made self-consistent at the one k-point (¼, ¼, ¼). Each run begins with a rough one in PBEsol, which in a charged cell gives a BRMIX warning, as it starts from neutral atoms. Every run is a single point at a structure that r²SCAN relaxed in our DFT code, in a cell that a learned potential had quenched. A defect's structure is a minimum from a search about one site. It needn't be the lowest there, nor its charge the stable one. The cell has one defect for about 100 O, and a uniform background cancels any charge. Its O are matched to the perfect film's by the least movement, which also names any vacant site, and a distance from the defect is from the nearest of that site and its H. r²SCAN and LAK are meta-GGAs, and HSE06 is a screened hybrid. A quadrupole coupling, as NMR sees it, is C_Q = eQV_zz/h, where V_zz is the largest principal value in size of the electric field gradient at the nucleus, with the atoms at rest and no spin. η is that tensor's asymmetry, from 0 to 1, and near 1 the sign of C_Q means little. Q is 2.85783 for ²H, −25.58 for ¹⁷O, 772 for ¹¹⁵In, 107 for ⁷¹Ga and 122 for ⁶⁷Zn, in mb (Pyykkö, Mol. Phys. 116, 1328, 2018), the last good to 8%. The cores are frozen, so their polarisation is left out. The atoms described are any H, any hydroxyl's O, the nearest metal to any H on metal and, where electrons are trapped, the nearby metal or pair of metals whose spheres gain most s electrons in r²SCAN. Beside an H, those must also match the metals that hold the electrons in our DFT code. If that leaves no O or no metal, the most changed one is added, which is that within 4 Å whose 1s level the defect moves most, up or down. In, Ga and Zn count as bonded to O within 2.65, 2.35 and 2.5 Å, and to H within 2.45, 2.2 and 2.25, and H to O within 1.3.", "film's_making": "The film is modelled by 8 cubic, periodic and stoichiometric cells of 162 atoms, with no surface and no hydrogen of their own. A learned potential cooled each from a melt, at 10 K/ps from 1,900 to 700 K, at no pressure. r²SCAN relaxed the cells to zero pressure, though a cube keeps a shear stress of about 1 GPa, and aged them: it put a vacancy (neutral, and +2) or a proton at each O, or a hydride beside each metal atom, relaxed, undid that and relaxed again, and kept any form that was over 0.04 eV lower with no O–O or metal–metal bond. A wider search can still find lower ones. A sputtered or ALD film isn't made so, and its structure may differ.", "known_errors": "Against PySCF's r²SCAN with all electrons in 11 small molecules, the gradients at In, Ga and Zn were on average 10 to 12% too small with the usual potentials, and 2 to 4% with semicore ones, which free the next s and p shells. With either they were about 4% too small at O, and 3% too large at H. In four cells of amorphous InGaZnO₄, semicore potentials raised In's by 10%, Ga's by 9% and Zn's by 4%. No value here is corrected for that. In five defects' cells with the usual potentials, a cutoff of 600 eV or four k-points moved an element's in r²SCAN by under 1% on average. No larger cell was tried, and no second code has repeated a film.", "lab_check": "Against seven measured couplings of Zn, Ga and O in crystalline oxides and hydroxides, r²SCAN's median miss was 20%, which misses our bar of 15%, LAK's 20% and HSE06's 18%. r²SCAN's were 20 to 26% too small at three Ga, 43% at the one Zn, and up to 17% too large at three O. With semicore potentials, which we tried afterwards, its median miss was 18%. We found none at In or H, or in a film.", "series": "Quadrupole couplings: added H atoms in amorphous Ga–Zn oxide (Ga:Zn = 1:1)", "cell": {"name": "cell 2, site 98", "atoms_with_no_defect": "Ga36 Zn36 O90", "side_Å": 12.53, "film's_density_g/cm³": 5.17}, "charge": "−1", "hydrogen_is": "a hydroxyl", "atoms_within_4_Å_of_the_defect_or_described_below,_by_their_numbers_in_this_cell,_xyz_in_Å": "H 162: 0.00 0.00 0.00; O 75: 0.21 -0.94 -0.14; Ga 6: 0.15 -1.73 1.59; O 83: -1.54 1.64 0.80; Zn 44: -0.28 -1.32 -2.01; O 98: 1.10 0.02 2.17; O 150: 0.53 1.99 -1.64; Zn 60: 1.73 1.70 1.12; O 76: -1.99 -0.11 -1.93; O 85: -1.51 -1.13 2.36; O 142: 2.93 0.97 -0.42; Zn 53: -2.87 1.15 -0.57; Zn 48: -0.75 1.08 -2.87; Ga 13: -2.41 0.56 2.09; Zn 47: 3.19 -1.13 -0.69; O 93: -3.46 -0.26 0.68; O 151: -0.77 -3.35 0.99; Ga 30: 2.37 2.07 -1.77; Ga 5: -0.92 3.33 1.10; O 147: 0.86 3.35 1.36; Ga 35: 2.95 -0.25 2.48; Zn 51: 0.12 0.62 3.82; O 128: -0.89 -3.14 -2.12; Zn 39: -3.00 -2.12 1.44; Zn 50: 1.65 -2.57 -2.83", "about_this_form": ["Its H is bonded as at charge +1, and metals nearby trap the two further electrons. Except in Ga-rich films with no In, such forms nearly always lie over their site's form at +1 in HSE06, even with the Fermi level at the conduction edge.", "The film doesn't go back once this defect is undone, so its changes include a lasting rearrangement."], "nuclei": [{"nucleus": "²H of atom 162", "is": "a hydroxyl's H", "neighbours_(and_how_many_O_each_metal_has)": "nearest O at 0.970 and 2.39 Å; its O has Ga at 1.91 Å (5 O), Zn at 1.97 Å (3 O)", "C_Q_MHz": {"r²SCAN": 0.285, "LAK": 0.285, "HSE06": 0.287}, "η": {"r²SCAN": 0.08, "LAK": 0.09, "HSE06": 0.08}}, {"nucleus": "¹⁷O of atom 75", "is": "a hydroxyl's O", "neighbours_(and_how_many_O_each_metal_has)": "Ga at 1.91 Å (5 O), Zn at 1.97 Å (3 O); H at 0.970 Å", "from_the_defect_Å": 0.97, "in_the_perfect_film": "Ga at 1.86 Å (5 O), Zn at 1.87 Å (4 O), Zn at 1.98 Å (4 O)", "moved_from_there_Å": 0.42, "in_the_perfect_film_in_r²SCAN": {"C_Q_MHz": 5.3, "η": 0.12}, "C_Q_MHz": {"r²SCAN": 7.0, "LAK": 6.83, "HSE06": 7.17}, "η": {"r²SCAN": 0.86, "LAK": 0.99, "HSE06": 0.83}}, {"nucleus": "⁶⁷Zn of atom 50", "is": "a metal with a share of the trapped electrons", "neighbours": "O at 1.92 and 1.93 Å; nearest metal Zn at 2.44 Å", "from_the_defect_Å": 4.16, "in_the_perfect_film": "O at 1.88, 1.94 and 1.99 Å; nearest metal Ga at 3.04 Å", "moved_from_there_Å": 1.07, "s_electrons_gained_in_r²SCAN": 0.07, "in_the_perfect_film_in_r²SCAN": {"C_Q_MHz": 43.9, "η": 0.55}, "C_Q_MHz": {"r²SCAN": 40.0, "LAK": 40.8, "HSE06": 40.9}, "η": {"r²SCAN": 0.08, "LAK": 0.1, "HSE06": 0.1}}, {"nucleus": "⁶⁷Zn of atom 44", "is": "a metal with a share of the trapped electrons", "neighbours": "O at 1.93, 1.97 and 2.10 Å; nearest metal Zn at 2.44 Å", "from_the_defect_Å": 2.42, "in_the_perfect_film": "O at 1.87, 1.98, 2.03 and 2.11 Å; nearest metal Zn at 2.79 Å", "moved_from_there_Å": 2.3, "s_electrons_gained_in_r²SCAN": 0.06, "in_the_perfect_film_in_r²SCAN": {"C_Q_MHz": -24.9, "η": 0.61}, "C_Q_MHz": {"r²SCAN": 13.8, "LAK": 14.3, "HSE06": 14.6}, "η": {"r²SCAN": 0.44, "LAK": 0.34, "HSE06": 0.33}}], "other_atoms_within_4_Å": {"columns": "the atom (and its neighbours), its distance from the defect in Å, C_Q in MHz in the perfect film in r²SCAN, the same here in r²SCAN, LAK and HSE06, and η here in r²SCAN", "rows": ["Ga 6 (5 O) 2.36 -15.0 -15.7 -15.8 -16.4 0.72", "O 83 (Ga2Zn, was Ga2Zn2) 2.39 3.03 -3.97 -3.76 -4.15 0.85", "O 98 (Ga2Zn2) 2.43 1.80 1.73 1.68 1.78 0.78", "O 150 (GaZn2, was GaZn3) 2.64 3.63 -3.78 -3.59 -3.91 0.86", "Zn 60 (4 O) 2.67 -22.9 -23.4 -23.7 -24.4 0.27", "O 76 (GaZn3) 2.77 3.87 4.36 4.13 4.45 0.84", "O 85 (Ga2Zn2) 3.02 2.90 2.79 2.73 2.84 0.86", "O 142 (GaZn3) 3.11 -1.40 -1.85 -1.71 -1.95 0.34", "Zn 53 (4 O) 3.14 -30.8 -17.8 -18.1 -18.4 0.75", "Zn 48 (4 O) 3.16 -38.3 12.7 12.8 12.9 0.51", "Ga 13 (5 O) 3.24 -20.5 -14.3 -14.3 -14.9 0.98", "Zn 47 (4 O) 3.46 23.6 28.1 28.7 28.4 0.60", "O 93 (GaZn3) 3.53 4.65 4.30 4.06 4.44 0.36", "O 151 (Ga2Zn, was Ga2Zn2) 3.58 3.62 4.24 3.95 4.40 0.46", "Ga 30 (4 O) 3.61 -16.3 14.3 14.3 14.7 0.70", "Ga 5 (4 O) 3.63 -12.5 16.2 16.2 17.0 0.63", "O 147 (GaZn2) 3.72 5.01 4.93 4.54 5.14 0.29", "Ga 35 (4 O) 3.86 14.5 13.0 13.1 13.7 0.82", "Zn 51 (4 O) 3.87 -12.2 11.2 11.3 -11.4 0.99", "O 128 (GaZn2) 3.90 5.79 4.50 4.17 4.65 0.37", "Zn 39 (4 O, was 5 O) 3.95 -25.1 21.6 22.1 22.1 0.93"]}, "run_times": ["r²SCAN ground state, with core levels and field gradients, in VASP, 2 runs (162 to 163 atoms): 400 to 685 s each on 16 vCPUs (AMD EPYC, Intel Xeon).", "LAK ground state, with core levels and field gradients, in VASP (163 atoms): 597 s on 16 vCPUs (AMD EPYC).", "HSE06 ground state, with core levels and field gradients, in VASP (163 atoms): 3,689 s on 16 vCPUs (Intel Xeon)."]}